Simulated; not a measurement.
{"formula": "Cu2In2SiS6", "space_group": "Cc", "property": "elastic stiffness", "method": {"name": "r²SCAN, from the stresses under strains of about 1% with the atoms relaxed, at 0 K", "program": "dft", "known_error": "In our tests of r²SCAN on semiconductors and insulators without moments, the bulk modulus was typically 6% from the measured one (167 crystals), and the shear modulus 4%, mostly too high (57)."}, "notes": ["The constants are the independent ones, in Voigt's notation, with x along a and y in the plane of a and b.", "The first three moduli are a polycrystal's, as Hill's means of Reuss's and Voigt's bounds, and they give the sound speeds and the Debye temperature. The hydrostatic bulk modulus is a single crystal's, in the limit of zero pressure. The minimum conductivity is Cahill's estimate of what vibrations alone would carry in the same solid fully disordered, at high temperature, and isn't the crystal's.", "An elastically stable crystal can still have unstable vibrations.", "The remaining notes are on the crystal's structure and ground state.", "r²SCAN puts Cu's and Ag's filled d levels too high, so such a compound's gap is typically 0.6 to 1.1 eV too narrow, and can close."], "structure": {"cell": {"a": 11.919, "b": 6.812, "c": 12.011, "beta": 110.34}, "sites": [["Cu", "4a", 0, 0.1156, 0], ["Cu", "4a", 0.2008, 0.2714, 0.6548], ["In", "4a", 0.0167, 0.3814, 0.3053], ["In", "4a", 0.3416, 0.0711, 0.9984], ["Si", "4a", 0.267, 0.2407, 0.2401], ["S", "4a", 0.0196, 0.2276, 0.4967], ["S", "4a", 0.1906, 0.2607, 0.0536], ["S", "4a", 0.1947, 0.0119, 0.7912], ["S", "4a", 0.2143, 0.5, 0.3048], ["S", "4a", 0.3824, 0.2496, 0.6087], ["S", "4a", 0.4546, 0.242, 0.3069]], "relaxed_in": "r²SCAN", "starting_structure": "a calculated one from the Materials Project"}, "values": {"bulk_modulus_GPa": 48.0, "shear_modulus_GPa": 28.1, "young_modulus_GPa": 70.5, "poisson_ratio": 0.26, "elastically_stable": true, "elastic_constants_GPa": {"C11": 93.1, "C12": 26.3, "C13": 30.1, "C22": 85.4, "C23": 26.2, "C33": 89.4, "C44": 25.1, "C55": 30.6, "C66": 24.7, "C15": -1.3, "C25": -1.8, "C35": 6.0, "C46": -2.6}, "density_g_per_cm3": 4.19, "hydrostatic_bulk_modulus_GPa": 48.0, "bulk_modulus_bounds_GPa": [48.0, 48.1], "shear_modulus_bounds_GPa": [27.7, 28.4], "universal_anisotropy_index": 0.13, "bulk_over_shear_modulus": 1.71, "young_moduli_along_x_y_z_GPa": [78.8, 73.8, 74.2], "linear_compressibilities_along_x_y_z_per_TPa": [6.36, 7.64, 6.85], "longitudinal_sound_speed_km_per_s": 4.52, "transverse_sound_speed_km_per_s": 2.59, "mean_sound_speed_km_per_s": 2.88, "debye_temperature_K": 311, "minimum_lattice_thermal_conductivity_W_per_m_K": 0.71}, "measured": ["Measured on Cu2In2SiS6 (monoclinic): density 4.2342 g/cm³ (X-ray density)."], "ground_state": {"method": "r²SCAN", "program": "dft", "energy_above_hull_meV_per_atom": 47, "magnetic_order": "none"}, "run_times": {"this_property": ["r²SCAN relaxation in a fixed cell for the elastic constants, 9 runs (22 atoms, 108 k-points): from 31 s (2 steps) to 2.2 min (6 steps) on 16 vCPUs (AMD EPYC), summing to 13 min.", "r²SCAN single point for the elastic constants (22 atoms, 108 k-points): 27 s on 16 vCPUs (AMD EPYC).", "Together these used 3.6 vCPU-hours."]}}